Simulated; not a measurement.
{"formula": "KNOF2", "space_group": "Pnma", "property": "large polarons", "method": {"name": "r²SCAN, by Fröhlich's model and Feynman's solution of it, from the band masses, the Born charges and the vibrations at Γ", "program": "dft", "known_error": "In our tests on six simple semiconductors and halides, the electrons' coupling lay within 20% of the value that follows from measurements in five (listed by Devreese, arXiv:cond-mat/0004497) and was half of it in CuCl (whose measured phonon we took from memory), and holes, edges of d or f bands and compounds of Pb, Bi or Po weren't tested."}, "notes": ["Masses are in electron masses, at the polar phonons' energy from each band edge, and α is the Fröhlich coupling. The model leaves out short-range forces, which can trap a carrier whatever its α.", "Here k is in the reciprocal vectors of the cell that is given.", "The remaining notes are on the crystal's structure and ground state.", "The gap in r²SCAN is typically 20 to 30% too narrow, by our tests."], "caution": "The crystal's structure or ground state is in some doubt; see the notes after the results.", "structure": {"cell": {"a": 6.838, "b": 6.279, "c": 7.309}, "sites": [["K", "4c", 0.1152, 0.25, 0.1172], ["N", "4c", 0.0191, 0.25, 0.7117], ["O", "4c", 0.0485, 0.25, 0.5628], ["F", "8d", 0.1739, 0.0186, 0.8156]], "relaxed_in": "r²SCAN", "starting_structure": "a calculated one from the Materials Project"}, "values": {"electron_frohlich_coupling": 12.6, "electron_polaron_binding_meV": null, "electron_polaron_mass_m_e": null, "hole_frohlich_coupling": null, "hole_polaron_binding_meV": null, "hole_polaron_mass_m_e": null, "mean_longitudinal_polar_phonon_meV": 43}, "ground_state": {"method": "r²SCAN", "program": "dft", "energy_above_hull_meV_per_atom": 0, "magnetic_order": "none"}, "notes_on_the_results": {"notes": ["ε∞ is 2.26 and ε₀ is 5.74, and 1/ε∞ − 1/ε₀, as a mean over directions, is 0.264. The longitudinal polar modes that screen most lie between 25 and 65 meV.", "Electrons, at Γ: the conductivity mass is 6.6, and α uses ⟨√m⟩² = 6.8. Summed over the polar modes, α is 12.60, and with a mean phonon of 43 meV the length √(ħ/2mω) is 3.6 Å. The polaron is bound by 850 meV, and its mass is 2900. The polaron's binding and mass count as no value, since so strongly coupled a carrier may well trap itself and hop, which a large polaron's model doesn't describe.", "Holes, at a point near k = (0, 0.4, 0): their bands are flat in some direction, so they have no mass, and the model doesn't apply.", "The remaining notes are on the crystal's structure and ground state.", "The crystal's relaxation moved far from the starting structure."]}, "run_times": {"this_property": ["r²SCAN DFPT Γ-point phonons, permittivity and Born charges with their ground state (20 atoms, 36 k-points, further k-points of its own for the field's response): 34 s on 16 vCPUs (AMD EPYC).", "r²SCAN single point with band energies, 2 runs (20 atoms, 36 k-points): 10 s (bands at 56 k-points) and 13 s (bands at 98 k-points) on 16 vCPUs (AMD EPYC).", "r²SCAN single point with band energies, 2 runs (20 atoms, 36 k-points, bands at 10 k-points): 9 to 12 s each on 4 vCPUs (AMD EPYC).", "Together these used 17 vCPU-minutes."]}}